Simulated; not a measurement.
{"formula": "Cs3Tb2DyTe6", "space_group": "C2/m", "property": "effective masses", "method": {"name": "r²SCAN+rVV10 without spin–orbit coupling or phonons, as the bare bands' conductivity masses, averaged over each edge's carriers at 300 K", "program": "Our DFT code and BoltzTraP2 26.3.1", "known_error": "We have no test with 4f electrons in the core, and in our tests against HSE06 with spin–orbit coupling, r²SCAN's mean masses were 8% off for the electrons of 12 semiconductors and 13% off for the holes of nine, which were mostly too light."}, "notes": ["A carrier's mass is the harmonic mean over directions.", "The distance to the next band is the least at one k-point, among the states within 0.1 eV of the edge.", "Spin–orbit coupling on its heavy atoms can change the masses markedly.", "Real 4f levels, which are left out, can lie within the gap, and then take the place of a band edge.", "Spin–orbit coupling splits a degenerate valence top, and can make the holes' density-of-states mass lighter.", "Coordinates of k are in the reciprocal axes of the conventional cell.", "The remaining notes are on the crystal's structure and ground state.", "Tb and Dy are calculated as trivalent, with their 4f electrons held in the core, so those moments and levels are left out. Their PAW files are pslibrary's, regenerated with an added f projector that was set by agreement with VASP.", "The gap in r²SCAN+rVV10 is typically 20 to 30% too narrow, by our tests.", "With spin–orbit coupling a gap in r²SCAN+rVV10 is usually too narrow, so it needn't be nearer the real one than the gap without.", "The ground state's values with spin–orbit coupling are our DFT code's without it, plus the changes that VASP finds in r²SCAN, since our DFT code can't add it with our PAW files that hold 4f electrons in the core."], "caution": "The crystal's structure or ground state is in some doubt; see the notes after the results.", "values": {"electron_mass_mₑ": 0.45, "electron_masses_by_direction_mₑ": {"along b": 0.4, "along a": 0.4, "normal to the ab plane": 0.59}, "electron_density_of_states_mass_mₑ": 1.2, "effective_density_of_conduction_states_at_300_K_per_cm3": 3.2e+19, "conduction_bottom_at": "zone-boundary point k = (0.5, 0.5, −0.5)", "distance_to_the_next_conduction_band_eV": 0.29, "hole_mass_mₑ": 0.52, "hole_masses_by_direction_mₑ": {"along b": 0.37, "along a": 0.37, "normal to the ab plane": 2.7}, "hole_density_of_states_mass_mₑ": 1.1, "effective_density_of_valence_states_at_300_K_per_cm3": 2.8e+19, "valence_top_at": "Γ", "distance_to_the_next_valence_band_eV": 0.0}, "structure": {"cell": {"a": 7.796, "b": 13.503, "c": 9.231, "beta": 106.35}, "sites": [["Cs", "2a", 0, 0, 0], ["Cs", "4g", 0, 0.3329, 0], ["Tb", "4h", 0, 0.1666, 0.5], ["Dy", "2d", 0, 0.5, 0.5], ["Te", "4i", 0.2317, 0, 0.6919], ["Te", "8j", 0.23, 0.3339, 0.6917]], "relaxed_in": "r²SCAN+rVV10", "starting_structure": "a calculated one from the Alexandria database"}, "ground_state": {"method": "r²SCAN+rVV10", "program": "our DFT code", "energy_above_hull_meV_per_atom": 2, "magnetic_order_without_4f_moments": "none"}, "notes_on_the_results": {"notes": ["Two bands meet at the valence top, to within 5 meV.", "The remaining notes are on the crystal's structure and ground state.", "The ground state's band edges weren't searched for again with spin–orbit coupling, so its gap with that may be too wide."]}, "run_times": {"this_property": ["Our DFT code, r²SCAN+rVV10 single point with band energies, 6 runs (12 atoms, 3×3×3 k-mesh): from 13 s (bands at 38 k-points) to 51 s (bands at 320 k-points) on 16 vCPUs, summing to 3.4 min.", "BoltzTraP2, band interpolation and Boltzmann transport (12 atoms, 6 bands, 778 irreducible k-points): 23 s on 4 vCPUs (AMD EPYC).", "Together these used 56 vCPU-minutes."]}}